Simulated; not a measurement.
{"formula": "VSbO2Cl", "space_group": "P2_1/m", "property": "relaxed structure and formation energy", "method": {"name": "r²SCAN+U (U = 1 eV on V)", "program": "dft", "known_error": "On oxides and halides with a U in our tests, it missed measured formation enthalpies by 0.03 eV per atom and volumes by 1% on average. Its competing phases and elements may have used any of our builds. Put on one zero, their energies agreed within 0.13 meV per atom in nine of ten, but about one magnetic run in fifty ended in another state."}, "notes": ["The values with spin–orbit coupling rest on a further run, with no atom moved and the spins started along c. All the others leave it out.", "The hull is built from a list of measured and predicted phases of these elements, in the same method. Most of those were relaxed by a learned potential and then loosely by DFT, which in a few left the potential's cell as it was.", "The energies of the metals with a U, and of O₂, F₂ and Cl₂, each have a shift that is fitted to measured formation enthalpies.", "A label such as O1 counts that element's sites, in the structure's order.", "Our list of phases has no other structure of this formula, so none was compared.", "In our tests on oxides, the gap in r²SCAN with a U missed measured ones by 0.5 eV on average, and was about as often too wide as too narrow.", "r²SCAN+U can choose the wrong magnetic order, or give one to a crystal that really has none."], "structure": {"cell": {"a": 5.127, "b": 4.22, "c": 7.383, "beta": 94.45}, "sites": [["V", "2e", 0.0261, 0.25, 0.3741], ["Sb", "2e", 0.2241, 0.25, 0.9046], ["O", "2e", 0.0136, 0.25, 0.6652], ["O", "2e", 0.932, 0.25, 0.0842], ["Cl", "2e", 0.5043, 0.25, 0.3301]], "relaxed_in": "r²SCAN+U (U = 1 eV on V)", "before_relaxation": {"source": "a calculated one from the Open Quantum Materials Database", "space_group": "P2_1/m", "cell": {"a": 5.6, "b": 4.15, "c": 7.367, "beta": 97.16}, "sites": [["V", "2e", 0.0987, 0.25, 0.3752], ["Sb", "2e", 0.2073, 0.25, 0.9019], ["O", "2e", 0.0022, 0.25, 0.6529], ["O", "2e", 0.947, 0.25, 0.0882], ["Cl", "2e", 0.5239, 0.25, 0.3146]]}}, "values": {"formation_energy_eV_per_atom": -1.603, "energy_above_hull_meV_per_atom": 190, "band_gap_eV": 1.43, "gap_is_direct": false, "least_direct_gap_eV": 1.67, "density_g_per_cm3": 5.01, "volume_Å3_per_atom": 15.93, "magnetic_order": "antiferromagnetic", "kind_of_order_is_decided_in_this_method": true, "net_moment_μB_per_formula_unit": 0.0, "formation_energy_with_spin_orbit_eV_per_atom": -1.596, "band_gap_with_spin_orbit_eV": 1.42, "dimensions_of_bonding": 3, "is_polar": false, "nearest_neighbours_Å": {"Sb–O": 2.0, "V–O": 2.14, "V–Cl": 2.5}, "neighbours": {"V": "4 O (2 at 2.14 and 2 at 2.16 Å), 2 Cl at 2.50 and 2.67 Å and 2 V at 2.84 Å [VO₄Cl₂ octahedron, angles 75 to 104°]", "Sb": "4 O (1 at 2.00, 1 at 2.08 and 2 at 2.26 Å) and 2 Cl at 3.13 Å [1 more Cl at 3.35 Å]", "O1": "1 Sb at 2.00 Å and 3 V (2 at 2.14 and 1 at 2.16 Å)", "O2": "3 Sb (1 at 2.08 and 2 at 2.26 Å) and 1 V at 2.16 Å", "Cl": "2 V at 2.50 and 2.67 Å (166° apart) and 2 Sb at 3.13 Å"}, "shortest_distances_of_other_pairs_Å": {"V–Sb": 3.15, "Sb–Sb": 3.5}, "lowest_mixture_of_other_formulas": [{"formula": "V2O3", "space_group": "C2/c", "share_of_atoms": 0.5, "formation_energy_eV_per_atom": -2.517, "structure_is_from": "the Materials Project"}, {"formula": "SbOCl", "space_group": "P2_1/c", "share_of_atoms": 0.3, "formation_energy_eV_per_atom": -1.331, "structure_is_from": "the Materials Project"}, {"formula": "SbCl3", "space_group": "Pnma", "share_of_atoms": 0.133, "formation_energy_eV_per_atom": -1.022, "structure_is_from": "the Materials Project"}, {"formula": "Sb", "share_of_atoms": 0.067}], "energy_above_that_mixture_meV_per_atom": 190}, "notes_on_the_results": {"notes": ["DFT reaches this structure both by itself and after a learned potential has taken the relaxation's first steps. No distortion of lower symmetry was looked for, except any that an order of spins or orbitals brings, so the crystal may be unstable against one.", "Through its 4 O and 2 Cl, V shares faces with 2 Sb, edges with 2 V, and corners with 4 V (V–O/Cl–V 162 to 166°) and 4 Sb. Through its 4 O and 2 Cl, Sb shares faces with 2 V, edges with 4 Sb, and corners with 4 V.", "The formation energy is relative to V's fitted energy, rhombohedral Sb, O₂'s fitted energy and Cl₂'s fitted energy.", "Occupations of the d shells' natural orbitals, out of 1 for each spin, with U = 1 eV on V: V, majority 0.98 × 2, 0.95, 0.15, 0.13 and minority 0.13, 0.11, 0.08, 0.04 × 2.", "The band gap is indirect, from the zone-boundary point k = (0.5, 0.5, 0) to a point near k = (0.47, 0.3, 0.02). The least direct gap lies at a point near k = (0.49, 0.33, 0.07). Here k is in the reciprocal axes of the conventional cell."]}, "run_times": {"relaxation_and_ground_state": ["The learned potential PET-OMat, first guess at the structure, which DFT may not use (10 atoms): 10 s on 4 vCPUs (Intel Xeon).", "r²SCAN+U single point, 24 runs: from 8 s (10 atoms, 36 k-points, light settings) to 28 s (10 atoms, 100 k-points, spin-polarised, light settings) on 4 vCPUs (Intel Xeon), summing to 6.1 min.", "r²SCAN+U single point, 17 runs (spin-polarised): from 3 s to 15 s (both of those: 20 atoms, 60 k-points, light settings) on 16 vCPUs, summing to 2.0 min.", "r²SCAN+U relaxation, 3 runs (spin-polarised, 7 steps): from 5 s (10 atoms, 60 k-points) to 25 s (20 atoms, 32 k-points) on 16 vCPUs, summing to 37 s.", "r²SCAN+U relaxation, 2 runs (10 atoms, 36 k-points, spin-polarised): 12 s (2 steps) and 29 s (7 steps) on 4 vCPUs (Intel Xeon).", "r²SCAN+U single point with band energies, 3 runs (10 atoms, 240 k-points, spin-polarised): from 12 s (bands at 137 k-points) to 27 s (bands at 34 k-points) on 16 vCPUs, summing to 62 s.", "r²SCAN+U single point with band energies (10 atoms, 36 k-points, bands at 15 k-points, spin-polarised): 17 s on 4 vCPUs (Intel Xeon).", "r²SCAN+U+SOC single point with band energies (10 atoms, 36 k-points, bands at 15 k-points): 6 s on 16 vCPUs (AMD EPYC).", "Together these used 90 vCPU-minutes."]}}